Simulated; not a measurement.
{"formula": "AgInTe2", "space_group": "I-42d", "property": "relaxed structure and ground state", "method": {"name": "HSEsol", "program": "dft", "in_general": "The crystal is relaxed with density functional theory in a plane-wave PAW code, using HSEsol, a hybrid of PBEsol with a quarter of exact exchange at short range, with spin. DFT starts from a learned potential's guess (PET-MAD or PET-OMat) where that lies near the starting structure, and from the starting structure too where the guess goes far. A few collinear magnetic orders are tried wherever a moment survives, and the relaxation keeps the starting symmetry unless such an order lowers it. All this is at 0 K, for perfectly ordered crystals, without zero-point energy, spin–orbit coupling, a Hubbard U or long-range dispersion forces. Here r²SCAN relaxes each crystal first and searches its magnetic orders. HSEsol then relaxes it again on a coarser k-mesh, and its energy is corrected to the usual mesh by the change that r²SCAN shows between the two. In HSE06, where we tested it, that leaves an error of about 2 meV per atom in an insulator, and up to 20 in a metal. Where both functionals give a crystal no moments and a gap of over 0.15 eV, and r²SCAN shows that the coarser mesh displaces its structure, that is corrected in the same way.", "caveats": ["Spin–orbit coupling, which is left out, may narrow this gap. In our tests on 257 tellurides, pooled over methods from PBE and r²SCAN to hybrids and G₀W₀, it took 0.2 eV off the gap in the median, and up to 0.6.", "HSEsol keeps HSE06's screening length, which HSE06's authors chose partly by its agreement with 13 solids' measured band gaps, and this crystal may have been among them."]}, "structure": {"cell": {"a": 6.438, "c": 12.67}, "sites": [["Ag", "4a", 0, 0, 0], ["In", "4b", 0, 0, 0.5], ["Te", "8d", 0.2471, 0.25, 0.125]], "relaxed_in": "HSEsol", "starting_structure": "a measured one from the Crystallography Open Database", "before_relaxation": {"space_group": "I-42d", "cell": {"a": 6.467, "c": 12.633}, "sites": [["Ag", "4a", 0, 0, 0], ["In", "4b", 0, 0, 0.5], ["Te", "8d", 0.2618, 0.25, 0.125]]}}, "values": {"volume_Å3_per_atom": 32.82, "density_g_per_cm3": 6.04, "formation_energy_eV_per_atom": -0.375, "band_gap_eV": 0.96, "least_direct_gap_eV": 0.96, "magnetic_order": "none"}, "measured": ["Measured at an unlisted temperature: a = 6.467 Å and c = 12.633 Å (Kasiviswanathan et al., Journal of Materials Science Letters, 1986; COD 1509412). The relaxed volume is 0.6% smaller. In the measured cell, the relaxed fractional coordinates put every atom within 0.10 Å of its measured place."], "notes_on_the_results": {"notes": ["Relaxed AgInTe₂: space group I-42d, 8 atoms in the primitive cell, 32.82 Å³ per atom, 6.04 g/cm³", "Neighbours: Ag has 4 Te at 2.76 Å [AgTe₄ tetrahedron]. In has 4 Te at 2.78 Å [InTe₄ tetrahedron]. Te has 2 Ag at 2.76 Å and 2 In at 2.78 Å.", "Formation energy: −0.375 eV per atom, from fcc Ag (space group Fm-3m), tetragonal In (space group I4/mmm) and trigonal Te (space group P3_121).", "Magnetism: no moments. No lower state with moments came from a search in r²SCAN, or from a start with high spins in HSEsol.", "r²SCAN had relaxed the crystal to 34.11 Å³ per atom.", "Band gap (HSEsol): 0.96 eV, direct, at Γ. Spin–orbit coupling, which is left out, may narrow this gap. In our tests on 257 tellurides, pooled over methods from PBE and r²SCAN to hybrids and G₀W₀, it took 0.2 eV off the gap in the median, and up to 0.6. On this structure r²SCAN's gap is 0.66 eV, and direct."]}, "run_times": {"this_calculation": ["r²SCAN single point, 5 runs (8 atoms): from 6 s (32 k-points) to 28 s (32 k-points, spin-polarised) on 4 vCPUs, summing to 64 s.", "r²SCAN relaxation (8 atoms, 75 k-points, 4 steps): 35 s on 4 vCPUs (Intel Xeon 6975P-C).", "HSEsol single point, 6 runs (8 atoms): from 32 s (75 k-points) to 1.8 min (32 k-points, spin-polarised) on 16 vCPUs, summing to 6.8 min.", "PBEsol+U single point (8 atoms, 16 k-points, spin-polarised): 6 s on 4 vCPUs (AMD EPYC).", "HSEsol relaxation (8 atoms, 32 k-points, 5 steps): 3.3 min on 16 vCPUs (AMD EPYC).", "r²SCAN single point with band energies, 2 runs (8 atoms, 5×5×5 k-mesh): 9 s (bands at 3 k-points) and 29 s (bands at 61 k-points) on 4 vCPUs (AMD EPYC).", "Together these used 2.9 vCPU-hours."]}}